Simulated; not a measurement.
{"formula": "Au2CuAl", "space_group": "Fm-3m", "property": "optical response and colour of a metal", "method": {"name": "r²SCAN", "program": "dft", "known_error": "In our tests on 21 metals, its reflectance near 633 nm missed the measured one by 4 percentage points in the median, but by 19 to 28 in copper, TiN and AuAl₂, and in an earlier test by 38 in VN."}, "notes": ["The spectrum is that of independent particles, without local fields or spin–orbit coupling. The free electrons' damping isn't calculated, but taken as 0.1 eV. The transitions between bands are smeared by 0.1 eV, and their lifetimes, which would smooth peaks and dips, are left out.", "A reflectance is a flat surface's at normal incidence, and the colour is that of its mirror reflection in daylight. They and ε are means over polarisations. The film is free-standing and has that mean ε, and the sunlight is AM1.5G. The sphere is far smaller than the wavelength, and a value for a range is a mean over photon energy. The dip is the lowest clear local minimum from 390 to 750 nm, and its place is only rough.", "r²SCAN puts the filled d bands of Au and Cu too high, so any transitions from them begin too low, in a true metal by some tenths of an eV.", "The lowest plasmon is taken as the first energy at which ε₁ rises through zero with an ε₂ under 2, or under 5 if that zero is sharp."], "values": {"unscreened_plasma_energy_of_free_electrons_eV": 9.12, "lowest_plasmon_eV": null, "interband_onset_eV": null, "reflectance_percent": {"450 nm": 55, "550 nm": 51, "633 nm": 74, "650 nm": 79}, "permittivity_at_633_nm": {"ε1": -9.5, "ε2": 5.7}, "dip_in_reflectance": {"wavelength_nm": 560, "reflectance_percent": 51}, "interband_ε2": {"0.5 eV": 10, "0.75 eV": 19, "1 eV": 7.7, "1.25 eV": 4.0, "1.5 eV": 3.6, "2 eV": 5.0, "3 eV": 12, "5 eV": 4.6}, "plasmonic_quality_−ε1/ε2_at_633_nm": 1.7, "colour_CIELAB": {"L*": 79, "a*": 11, "b*": 1, "C*": 11}, "sunlight_absorbed_by_an_opaque_piece_percent": 22, "daylight_through_a_10_nm_film_percent": 40, "absorption_of_a_small_sphere_in_water_um2_per_um3": {"400 to 700 nm": 22, "700 to 1350 nm": 1.4}, "mean_interband_ε2_from_800_to_2500_nm": 9.2}, "structure": {"cell": {"a": 6.23}, "sites": [["Au", "8c", 0.25, 0.25, 0.25], ["Cu", "4a", 0, 0, 0], ["Al", "4b", 0.5, 0.5, 0.5]], "relaxed_in": "r²SCAN", "starting_structure": "a calculated one from the Open Quantum Materials Database"}, "ground_state": {"method": "r²SCAN", "program": "dft", "energy_above_hull_meV_per_atom": 0, "magnetic_order": "none"}, "notes_on_the_results": {"notes": ["The DFT code found the electrons' ground state again for the spectrum, with its own PAW datasets, at the structure that an earlier build had relaxed. The spectrum's ε₁ includes, at each photon energy, the part from the empty bands above those that are summed, and from the atoms' cores where their datasets allow that.", "The mean ε₁ first rises through zero at 6.29 eV, but with an ε₂ of 4.0 that is too damped to count as a plasmon. With such a loss a zero counts only if its width is under a fifth of its energy, and this one's width is more than that energy. The mean ε has no plasmon up to 22 eV.", "Up to 8 eV, the mean ε₂ of the transitions between bands has local peaks of 19 at 0.8 eV and 12 at 2.7 eV. It is already over 1 at 0.3 eV, the lowest energy that is looked at, so no onset is given.", "Between 0.5 and 5 eV, a small sphere of it in water absorbs with its most prominent peak at 2.09 eV, where its cross-section for each volume is 29 μm² per μm³ and ε is −5.5 + 7.2i. By 5 eV that cross-section has risen further, to 84. The sphere's plasmon needs ε₁ near −3.5 and a small ε₂."]}, "run_times": {"this_property": ["r²SCAN single point with independent-particle optics (4 atoms, 1,024 k-points, 21 empty bands, k·p interpolation between the k-points): 33 s on 16 vCPUs (Intel Xeon)."]}}